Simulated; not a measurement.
{"formula": "SrCa2MgF8", "space_group": "P2/m", "property": "Bader charges", "method": {"name": "r²SCAN, with Bader's analysis of the density", "program": "our DFT code", "known_error": "In our tests on over 100 crystals, our DFT code's and VASP's mean charges of an element differed by 0.01 e in the median, and by about 0.3 e at most, in perchlorates, where our DFT code's match a calculation with all the electrons."}, "notes": ["A Bader charge is not an oxidation state: in a salt it's usually smaller, and in an alloy it also counts how the atoms share the space.", "Our own script averages the atoms' charges, and gives any maximum of the density on a bond between two like atoms of a non-metal or metalloid to those atoms.", "The remaining notes are on the crystal's structure and ground state.", "The gap of a halide in r²SCAN is typically 25 to 35% too narrow, by our tests."], "structure": {"cell": {"a": 3.954, "b": 7.514, "c": 5.381, "beta": 94.02}, "sites": [["Sr", "1a", 0, 0, 0], ["Ca", "2l", 0.5, 0.2653, 0.5], ["Mg", "1b", 0, 0.5, 0], ["F", "2m", 0.4894, 0, 0.7348], ["F", "2n", 0.4453, 0.5, 0.2298], ["F", "4o", 0.0318, 0.2783, 0.7549]], "relaxed_in": "r²SCAN", "starting_structure": "a calculated one from the Alexandria database"}, "values": {"mean_charges_e": {"Sr": 1.71, "Ca": 1.69, "Mg": 1.81, "F": -0.86}, "mean_basin_volumes_Å3": {"Sr": 15.6, "Ca": 11.4, "Mg": 5.1, "F": 14.5}}, "ground_state": {"method": "r²SCAN", "program": "our DFT code", "energy_above_hull_meV_per_atom": 81, "magnetic_order": "none"}, "run_times": {"this_property": ["Our DFT code, r²SCAN single point with Bader charges (12 atoms, 240 k-points): 22 s on 4 vCPUs (AMD EPYC)."]}}